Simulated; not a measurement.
{"formula": "MnFeN2", "space_group": "I-42d", "property": "electric field gradients and quadrupole couplings", "method": {"name": "r²SCAN", "program": "dft", "known_error": "In our tests on 74 crystals, none a known magnet or with a U, 83 quadrupole couplings lay typically 10% from the measured ones, but small ones can be far off, and in four salts with nearly degenerate d orbitals Fe's Mössbauer splittings were mostly 1.6 to 3 times too large."}, "notes": ["The gradients are for atoms at rest. Vzz is the tensor's principal value of largest size. A coupling is the size of eQVzz/h, for the isotope's tabulated quadrupole moment Q (Stone, IAEA, INDC(NDS)-0833, 2021).", "The gradients are those of the magnetic state, whose order, uneven filling of the orbitals or slight distortion can give a site a gradient or an asymmetry that the structure's symmetry forbids. Where it makes a site's atoms differ, the largest is given. An NQR line leaves out the hyperfine field of that order, which would split it.", "The remaining notes are on the crystal's structure and ground state.", "r²SCAN can give a metal moments that are too large, or that the real one lacks, and can choose the wrong order."], "caution": "Some of these results are doubtful; see the notes after them.", "values": {"sites": {"Mn": {"Vzz_1e21_V_per_m2": -1.34, "asymmetry": 0.0, "Vzz_axis": "along c", "isotope": "55Mn", "quadrupole_coupling_size_MHz": 10.7, "highest_NQR_line_MHz": 3.21}, "Fe": {"Vzz_1e21_V_per_m2": 0.6, "asymmetry": 0.0}, "N": {"Vzz_1e21_V_per_m2": -1.01, "asymmetry": 0.75, "isotope": "14N", "quadrupole_coupling_size_MHz": 0.501, "highest_NQR_line_MHz": 0.47}}}, "structure": {"cell": {"a": 4.429, "c": 8.789}, "sites": [["Mn", "4a", 0, 0, 0], ["Fe", "4b", 0, 0, 0.5], ["N", "8d", 0.2349, 0.25, 0.125]], "relaxed_in": "r²SCAN", "starting_structure": "a calculated one from the Alexandria database"}, "ground_state": {"method": "r²SCAN", "program": "dft", "energy_above_hull_meV_per_atom": 43, "magnetic_order": "ferrimagnetic"}, "notes_on_the_results": {"notes": ["By Löwdin's projections, Mn's d orbitals hold 5.38 electrons, and dxy + dx²−y² − (dxz + dyz)/2 − dz² is −0.05, with z along the axis of Vzz. These counts move charge from anions to cations, so they compare only between sites with like neighbours, and to about 0.03 electron. A positive imbalance makes Vzz more positive, but uneven p orbitals, which aren't counted, often outweigh it.", "At Fe and N, a coarser mesh of k-points may change the gradient by up to a quarter, or by 0.04 × 10²¹ V/m² where it is small."]}, "run_times": {"this_property": ["r²SCAN single point with electric field gradients, 2 runs (8 atoms, spin-polarised): 30 s (2,000 k-points) and 72 s (4,800 k-points) on 16 vCPUs (AMD EPYC).", "r²SCAN single point (8 atoms, 1,024 k-points, spin-polarised): 92 s on 4 vCPUs (AMD EPYC).", "Together these used 33 vCPU-minutes."]}}